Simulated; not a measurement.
{"formula": "CaRu2B6", "space_group": "Immm", "property": "Bader charges", "method": {"name": "r²SCAN, with Bader's analysis of the density", "program": "our DFT code", "known_error": "In our tests on over 100 crystals, our DFT code's and VASP's mean charges of an element differed by 0.01 e in the median, and by about 0.3 e at most, in perchlorates, where our DFT code's match a calculation with all the electrons."}, "notes": ["Sites are numbered by element in the order of the structure's list, and are given only where an element's atoms differ by 0.05 e or more.", "A Bader charge is not an oxidation state: in a salt it's usually smaller, and in an alloy it also counts how the atoms share the space.", "Our own script averages the atoms' charges, and gives any maximum of the density on a bond between two like atoms of a non-metal or metalloid to those atoms.", "Electrons between the atoms, as in an electride, count as an atom's unless the density has a maximum there."], "values": {"mean_charges_e": {"Ca": 1.41, "Ru": 0.1, "B": -0.27}, "charges_of_unlike_sites_e": {"B1": -0.32, "B2": -0.25}, "mean_basin_volumes_Å3": {"Ca": 11.8, "Ru": 13.7, "B": 8.3}}, "structure": {"cell": {"a": 3.177, "b": 6.673, "c": 8.415}, "sites": [["Ca", "2a", 0, 0, 0], ["Ru", "4j", 0.5, 0, 0.3365], ["B", "4h", 0, 0.1445, 0.5], ["B", "8l", 0, 0.2404, 0.3091]], "relaxed_in": "r²SCAN", "starting_structure": "a calculated one from the Alexandria database"}, "ground_state": {"method": "r²SCAN", "program": "our DFT code", "energy_above_hull_meV_per_atom": 100, "magnetic_order": "none"}, "run_times": {"this_property": ["Our DFT code, r²SCAN single point with Bader charges (9 atoms, 1,152 k-points): 43 s on 4 vCPUs (Intel Xeon)."]}}